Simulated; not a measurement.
{"formula": "Mg2TiTaN4", "space_group": "P2/m", "property": "relaxed structure and formation energy", "method": {"name": "r²SCAN", "program": "dft", "known_error": "On compounds other than oxides and halides in our tests, it missed measured formation enthalpies by 0.06 eV per atom and volumes by 1.6% on average. Its competing phases and elements may have used any of our builds. Put on one zero, their energies agreed within 0.13 meV per atom in nine of ten, but about one magnetic run in fifty ended in another state."}, "notes": ["A learned potential took the relaxation's first steps, and DFT finished it. No distortion of lower symmetry was looked for, except any that an order of spins or orbitals brings, so the crystal may be unstable against one.", "The values with spin–orbit coupling rest on a further run, with no atom moved. All the others leave it out.", "The hull is built from a list of measured and predicted phases of these elements, in the same method. Most of those were relaxed by a learned potential and then loosely by DFT, which in a few left the potential's cell as it was.", "In our tests the cohesive energies of 22 transition metals missed by 0.4 eV per atom on average, and a compound carries its elements' errors in proportion.", "The states at the Fermi level are averaged over about 0.1 eV.", "A label such as Mg1 counts that element's sites, in the structure's order.", "The formation energy is relative to hcp Mg, ω-Ti (lower in r²SCAN than its usual form), bcc Ta and N₂ molecules.", "Our list of phases has no other structure of this formula, so none was compared."], "structure": {"cell": {"a": 5.253, "b": 3.037, "c": 5.357, "beta": 108.99}, "sites": [["Mg", "1a", 0, 0, 0], ["Mg", "1e", 0.5, 0.5, 0], ["Ti", "1f", 0, 0.5, 0.5], ["Ta", "1g", 0.5, 0, 0.5], ["N", "2m", 0.2454, 0, 0.7345], ["N", "2n", 0.2538, 0.5, 0.2616]], "relaxed_in": "r²SCAN", "before_relaxation": {"source": "a calculated one from the Alexandria database", "space_group": "P2/m", "cell": {"a": 5.283, "b": 3.055, "c": 5.395, "beta": 108.99}, "sites": [["Mg", "1a", 0, 0, 0], ["Mg", "1e", 0.5, 0.5, 0], ["Ti", "1f", 0, 0.5, 0.5], ["Ta", "1g", 0.5, 0, 0.5], ["N", "2m", 0.2451, 0, 0.7347], ["N", "2n", 0.2541, 0.5, 0.2615]]}}, "values": {"formation_energy_eV_per_atom": -1.443, "energy_above_hull_meV_per_atom": 37, "cohesive_energy_eV_per_atom": 5.85, "band_gap_eV": 0.0, "states_at_fermi_level_per_eV_per_atom": 0.25, "unenhanced_sommerfeld_coefficient_mJ_per_K2_per_mol_of_atoms": 0.59, "density_g_per_cm3": 6.85, "volume_Å3_per_atom": 10.1, "magnetic_order": "none", "formation_energy_with_spin_orbit_eV_per_atom": -1.442, "band_gap_with_spin_orbit_eV": 0.0, "states_at_fermi_level_with_spin_orbit_per_eV_per_atom": 0.25, "dimensions_of_bonding": 3, "is_polar": false, "nearest_neighbours_Å": {"Ta–N": 2.11, "Ti–N": 2.12, "Mg–N": 2.19}, "neighbours": {"Mg1": "6 N (4 at 2.20 and 2 at 2.21 Å) [MgN₆ octahedron]", "Mg2": "6 N (2 at 2.19 and 4 at 2.21 Å) [MgN₆ octahedron, angles 87 to 93°]", "Ti": "6 N (4 at 2.12 and 2 at 2.13 Å), 4 Ta at 3.03 Å and 2 Ti at 3.04 Å [TiN₆ octahedron]", "Ta": "6 N (2 at 2.11 and 4 at 2.13 Å), 4 Ti at 3.03 Å and 2 Ta at 3.04 Å [TaN₆ octahedron]", "N1": "1 Ta at 2.11 Å, 2 Ti at 2.12 Å and 3 Mg at 2.21 Å", "N2": "1 Ti at 2.13 Å, 2 Ta at 2.13 Å and 3 Mg (1 at 2.19 and 2 at 2.20 Å)"}, "shortest_distances_of_other_pairs_Å": {"Mg–Mg": 3.03, "Mg–Ti": 3.08, "Mg–Ta": 3.08}, "lowest_mixture_of_other_formulas": [{"formula": "Mg2TaN3", "space_group": "C2/m", "share_of_atoms": 0.65, "formation_energy_eV_per_atom": -1.323, "structure_is_by_analogy": true}, {"formula": "MgTi5N6", "space_group": "C2/m", "share_of_atoms": 0.3, "formation_energy_eV_per_atom": -1.835, "structure_is_from": "Alexandria"}, {"formula": "MgTa2N3", "space_group": "P6_3/mcm", "share_of_atoms": 0.05, "formation_energy_eV_per_atom": -1.404, "structure_is_from": "the Materials Project"}], "energy_above_that_mixture_meV_per_atom": 37}, "notes_on_the_results": {"notes": ["Through its 6 N, Mg1 shares edges with 6 Mg, 4 Ti and 2 Ta, and corners with 6 Ta. Through its 6 N, Mg2 shares edges with 6 Mg, 2 Ti and 4 Ta, and corners with 6 Ti. Through its 6 N, Ti shares edges with 6 Mg, 2 Ti and 4 Ta, and corners with 6 Mg. Through its 6 N, Ta shares edges with 6 Mg, 4 Ti and 2 Ta, and corners with 6 Mg.", "No lower state came from starting with parallel or opposed spins."]}, "run_times": {"relaxation_and_ground_state": ["The learned potential PET-MAD, first guess at the structure, which DFT may not use (8 atoms): 14 s on 4 vCPUs (AMD EPYC).", "r²SCAN single point, 8 runs (8 atoms): from 7 s (384 k-points, light settings) to 13 s (384 k-points, spin-polarised, light settings) on 4 vCPUs (AMD EPYC), summing to 80 s.", "r²SCAN single point, 5 runs: from 9 s (16 atoms, 192 k-points, spin-polarised, light settings) to 15 s (8 atoms, 1,008 k-points) on 16 vCPUs, summing to 59 s.", "r²SCAN relaxation (8 atoms, 432 k-points, 5 steps): 10 s on 16 vCPUs (AMD EPYC).", "r²SCAN single point with band energies (8 atoms, 560 k-points, bands at 684 k-points): 9 s on 16 vCPUs (AMD EPYC).", "r²SCAN single point with density of states (8 atoms, 250 k-points, 2,000-point k-mesh for the density of states): 9 s on 16 vCPUs (AMD EPYC).", "r²SCAN+SOC single point with density of states (8 atoms, 250 k-points, 2,000-point k-mesh for the density of states): 30 s on 16 vCPUs (AMD EPYC).", "Together these used 37 vCPU-minutes."]}}